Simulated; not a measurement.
{"formula": "La2Cu2Al", "space_group": "C2/c", "property": "vacancy", "of": {"defect": "La vacancy", "charge": 0}, "method": {"name": "r²SCAN supercell, relaxed in a fixed cell", "program": "dft", "known_error": "In 25 pure metals the vacancy's energy was 0.3 eV from the measured one on average and up to 1.1 eV off; no alloy or metallic compound was checked, and of magnetic compounds only two oxides, whose O vacancies were 0.3 and 0.9 eV too high."}, "notes": ["It is in a supercell of 60 atoms that repeats every 9.9 Å.", "In the compound the chemical potential of La is at most its element's, and wherever it is lower, the vacancy costs less by as much."], "structure": {"cell": {"a": 9.94, "b": 5.732, "c": 8.211, "beta": 105.33}, "sites": [["La", "8f", 0.1476, 0.1557, 0.1508], ["Cu", "8f", 0.1365, 0.3627, 0.4975], ["Al", "4e", 0, 0.6449, 0.25]], "relaxed_in": "r²SCAN", "starting_structure": "a calculated one from the Alexandria database"}, "values": {"formation_energy_with_its_atom_put_in_its_element_eV": 1.86, "the_same_with_no_atom_moved_eV": 2.47, "element_as": "double hcp La (space group P6_3/mmc)", "change_of_net_moment_muB": 0.0}, "ground_state": {"method": "r²SCAN", "program": "dft", "energy_above_hull_meV_per_atom": 17, "magnetic_order": "none"}, "notes_on_the_results": {"notes": ["Relaxing moves the nearest atoms: 6 Cu by between 0.10 Å inwards and 0.07 Å outwards; 4 Al by 0.12 Å outwards on average. The only distance that shortens by 0.4 Å or more, to under 3.6 Å, is Cu–Cu, from 3.15 to 2.56 Å.", "A learned potential (PET-OMat) gave DFT its first guess, and found no other low minimum by pushing the atoms around this vacancy. From the undistorted crystal, DFT reached the same energy.", "The remaining notes are on the crystal's structure and ground state.", "Another structure of this formula, one from Alexandria in space group Immm, lies 7 meV per atom below the crystal."]}, "run_times": {"this_property": ["The learned potential PET-OMat, relaxations of a supercell with a vacancy (59 atoms, 1 defect position): 35 s on 16 vCPUs (AMD EPYC).", "r²SCAN relaxation in a fixed cell, 3 runs (12 k-points): from 65 s (60 atoms, 5 steps) to 85 s (59 atoms, 6 steps) on 16 vCPUs (AMD EPYC), summing to 3.6 min.", "r²SCAN single point, 8 runs: from 38 s (10 atoms, 720 k-points) to 7.2 min (59 atoms, 120 k-points) on 16 vCPUs, summing to 28 min.", "r²SCAN single point (10 atoms, 72 k-points): 11 s on 4 vCPUs (Intel Xeon).", "Together these used 8.7 vCPU-hours.", "Its runs, timed or not, include those on the perfect crystal, but not any shared ones behind its element's energy."]}}